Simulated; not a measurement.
{"formula": "NaY(SeO3)2", "space_group": "Pna2_1", "property": "relaxed structure and formation energy", "method": {"name": "r²SCAN", "program": "dft", "known_error": "On oxides and halides in our tests, it missed measured formation enthalpies by 0.07 eV per atom and volumes by 1% on average. Its competing phases and elements may have used any of our builds. Put on one zero, their energies agreed within 0.13 meV per atom in nine of ten, but about one magnetic run in fifty ended in another state."}, "notes": ["A learned potential took the relaxation's first steps, and DFT finished it. No distortion of lower symmetry was looked for, except any that an order of spins or orbitals brings, so the crystal may be unstable against one.", "The hull is built from a list of measured and predicted phases of these elements, in the same method. Most of those were relaxed by a learned potential and then loosely by DFT, which in a few left the potential's cell as it was.", "In our tests the cohesive energies of 22 transition metals missed by 0.4 eV per atom on average, and a compound carries its elements' errors in proportion.", "A label such as Se1 counts that element's sites, in the structure's order.", "The formation energy is relative to bcc Na, hcp Y (ferromagnetic in r²SCAN, unlike the real metal; the moments lower that metal by about 40 meV per Y atom), trigonal Se and O₂ molecules.", "Our list of phases has no other structure of this formula, so none was compared.", "The gap in r²SCAN is typically 20 to 30% too narrow, by our tests."], "values": {"formation_energy_eV_per_atom": -1.91, "energy_above_hull_meV_per_atom": 0, "cohesive_energy_eV_per_atom": 4.64, "band_gap_eV": 4.71, "gap_is_direct": true, "least_direct_gap_eV": 4.71, "density_g_per_cm3": 4.13, "volume_Å3_per_atom": 14.7, "magnetic_order": "none", "dimensions_of_bonding": 3, "is_polar": true, "nearest_neighbours_Å": {"Se–O": 1.69, "Y–O": 2.26, "Na–O": 2.39}, "neighbours": {"Na": "7 O (5 at 2.39 to 2.55 and 2 at 2.91 to 3.08 Å) [1 more O at 3.41 Å]", "Y": "7 O at 2.26 to 2.52 Å", "Se1 and Se2": "3 O at 1.69 to 1.74 Å [SeO₃ trigonal pyramid]", "O1": "1 Se at 1.69 Å, 1 Y at 2.37 Å and 2 Na at 2.39 and 2.44 Å", "O2": "1 Se at 1.74 Å and 2 Y at 2.36 and 2.52 Å", "O3": "1 Se at 1.69 Å, 1 Y at 2.26 Å and 2 Na at 2.45 and 3.08 Å", "O4 and O6": "1 Se at 1.70 to 1.71 Å, 1 Y at 2.27 to 2.28 Å and 1 Na at 2.45 to 2.55 Å", "O5": "1 Se at 1.70 Å, 1 Y at 2.30 Å and 1 Na at 2.91 Å"}, "shortest_distances_of_other_pairs_Å": {"Na–Se": 3.37, "Na–Y": 3.73}, "lowest_mixture_of_other_formulas": [{"formula": "Y2(SeO3)3", "space_group": "P-1", "share_of_atoms": 0.7, "formation_energy_eV_per_atom": -2.039, "structure_is_by_analogy": true}, {"formula": "Na2SeO3", "space_group": "P2_1/c", "share_of_atoms": 0.3, "formation_energy_eV_per_atom": -1.573, "structure_is_from": "the Materials Project"}], "energy_above_that_mixture_meV_per_atom": -11}, "measured": ["Measured at an unlisted temperature: a = 12.765 Å, b = 8.525 Å and c = 5.397 Å (Morris et al., Acta Crystallographica C, 1990; COD 9007839). The relaxed volume is 0.1% larger. In the measured cell, the relaxed fractional coordinates put every atom within 0.06 Å of its measured place.", "Measured: density 4.132 g/cm³ (single crystal, calculated from X-ray cell, X-ray diffraction).", "Measured: volume 14.68 Å³/atom (diffraction)."], "structure": {"cell": {"a": 12.778, "b": 8.523, "c": 5.398}, "sites": [["Na", "4a", 0.1188, 0.0105, 0], ["Y", "4a", 0.0845, 0.6764, 0.4484], ["Se", "4a", 0.0816, 0.2651, 0.5027], ["Se", "4a", 0.2029, 0.4694, 0.9554], ["O", "4a", 0.0153, 0.1481, 0.7017], ["O", "4a", 0.0155, 0.4353, 0.5864], ["O", "4a", 0.028, 0.2186, 0.2267], ["O", "4a", 0.1732, 0.9059, 0.403], ["O", "4a", 0.1999, 0.6289, 0.7667], ["O", "4a", 0.215, 0.5482, 0.2451]], "relaxed_in": "r²SCAN", "before_relaxation": {"source": "a measured one from the Crystallography Open Database", "space_group": "Pna2_1", "cell": {"a": 12.765, "b": 8.525, "c": 5.397}, "sites": [["Na", "4a", 0.1194, 0.0069, 0], ["Y", "4a", 0.0851, 0.6758, 0.4651], ["Se", "4a", 0.0806, 0.265, 0.5133], ["Se", "4a", 0.2036, 0.4694, 0.968], ["O", "4a", 0.015, 0.1504, 0.7081], ["O", "4a", 0.0168, 0.4354, 0.5909], ["O", "4a", 0.0253, 0.2163, 0.2351], ["O", "4a", 0.1732, 0.9061, 0.4163], ["O", "4a", 0.2018, 0.6254, 0.771], ["O", "4a", 0.2142, 0.5486, 0.2495]]}}, "notes_on_the_results": {"notes": ["Through its 7 O, Na shares edges with 2 Na, 3 Y and 2 Se, and corners with 1 Y and 3 Se. Through its 7 O, Y shares edges with 3 Na and 1 Se, and corners with 1 Na, 2 Y and 5 Se. Through its 3 O, Se1 shares edges with 1 Na and 1 Y, and corners with 2 Na and 2 Y. Through its 3 O, Se2 shares an edge with 1 Na, and corners with 1 Na and 3 Y.", "The relaxed crystal is itself among the listed phases, one from the Materials Project, and the Materials Project or the COD lists a sample in its space group.", "No moments survive from a start with parallel spins.", "The band gap is direct, at a point near k = (0.5, 0.48, 0.39). Here k is in the reciprocal axes of the conventional cell."]}, "run_times": {"relaxation_and_ground_state": ["The learned potential PET-MAD, first guess at the structure, which DFT may not use (40 atoms): 16 s on 4 vCPUs (Intel Xeon).", "r²SCAN single point, 2 runs (40 atoms): 40 s (60 k-points) and 43 s (24 k-points, spin-polarised) on 4 vCPUs.", "r²SCAN relaxation (40 atoms, 24 k-points, 7 steps): 59 s on 4 vCPUs (AMD EPYC 9R45).", "r²SCAN single point with band energies, 3 runs (40 atoms, 24 k-points): from 47 s (bands at 17 k-points) to 87 s (bands at 41 k-points) on 4 vCPUs, summing to 3.3 min.", "Together these used 24 vCPU-minutes."]}}